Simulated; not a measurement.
{"formula": "Pd2RuF8", "space_group": "C2/m", "property": "relaxed structure and formation energy", "method": {"name": "r²SCAN", "program": "dft", "known_error": "On oxides and halides in our tests, it missed measured formation enthalpies by 0.07 eV per atom and volumes by 1% on average. Its competing phases and elements may have used any of our builds. Put on one zero, their energies agreed within 0.13 meV per atom in nine of ten, but about one magnetic run in fifty ended in another state."}, "notes": ["The hull is built from a list of measured and predicted phases of these elements, in the same method. Most of those were relaxed by a learned potential and then loosely by DFT, which in a few left the potential's cell as it was.", "In our tests the cohesive energies of 22 transition metals missed by 0.4 eV per atom on average, and a compound carries its elements' errors in proportion.", "A label such as F1 counts that element's sites, in the structure's order.", "The formation energy is relative to fcc Pd (ferromagnetic in r²SCAN, unlike the real metal; the moments lower that metal by about 10 meV per Pd atom), hcp Ru and F₂ molecules.", "Our list of phases has no other structure of this formula, so none was compared.", "Its gap is called direct or indirect in the zone of the magnetic cell, which is twice as large as the crystal's primitive cell and folds its bands.", "The calculation leaves out spin–orbit coupling, which is strong on Ru, and can change or remove the moments, and with them the order and any gap.", "r²SCAN can choose the wrong magnetic order, or give one to a crystal that really has none."], "caution": "Some of these results are doubtful; see the notes after them.", "structure": {"cell": {"a": 9.386, "b": 7.006, "c": 4.427, "beta": 94.41}, "sites": [["Pd", "4i", 0.3752, 0, 0.7544], ["Ru", "2a", 0, 0, 0], ["F", "4i", 0.1426, 0, 0.7249], ["F", "4i", 0.3957, 0, 0.2553], ["F", "8j", 0.1128, 0.193, 0.227]], "relaxed_in": "r²SCAN", "before_relaxation": {"source": "a calculated one from the Alexandria database", "space_group": "C2/m", "cell": {"a": 9.715, "b": 7.151, "c": 4.545, "beta": 92.06}, "sites": [["Pd", "4i", 0.3782, 0, 0.7568], ["Ru", "2a", 0, 0, 0], ["F", "4i", 0.1525, 0, 0.7397], ["F", "4i", 0.3995, 0, 0.2578], ["F", "8j", 0.1006, 0.1902, 0.2281]]}}, "values": {"formation_energy_eV_per_atom": -1.642, "energy_above_hull_meV_per_atom": 42, "cohesive_energy_eV_per_atom": 3.6, "band_gap_eV": 0.68, "gap_is_direct": false, "least_direct_gap_eV": 0.7, "density_g_per_cm3": 5.33, "volume_Å3_per_atom": 13.19, "magnetic_order": "antiferromagnetic", "kind_of_order_is_decided_in_this_method": true, "net_moment_μB_per_formula_unit": 0.0, "dimensions_of_bonding": 3, "is_polar": false, "nearest_neighbours_Å": {"Ru–F": 1.88, "Pd–F": 2.15}, "neighbours": {"Pd": "6 F at 2.15 to 2.23 Å [PdF₆ octahedron, angles 79 to 96°]", "Ru": "6 F (2 at 1.88 and 4 at 1.95 Å) [RuF₆ octahedron]", "F1": "1 Ru at 1.88 Å and 1 Pd at 2.18 Å (Ru–F–Pd 136°)", "F2": "3 Pd (1 at 2.15, 1 at 2.21 and 1 at 2.23 Å)", "F3": "1 Ru at 1.95 Å and 1 Pd at 2.16 Å (Ru–F–Pd 137°)"}, "shortest_distances_of_other_pairs_Å": {"Pd–Pd": 3.07, "Pd–Ru": 3.76}, "lowest_mixture_of_other_formulas": [{"formula": "PdRuF6", "space_group": "R-3", "share_of_atoms": 0.727, "formation_energy_eV_per_atom": -1.786, "structure_is_from": "Alexandria"}, {"formula": "PdF2", "space_group": "Pa-3", "share_of_atoms": 0.273, "formation_energy_eV_per_atom": -1.412, "structure_is_from": "the Materials Project"}], "energy_above_that_mixture_meV_per_atom": 42}, "notes_on_the_results": {"notes": ["DFT reaches this structure both by itself and after a learned potential has taken the relaxation's first steps. No distortion of lower symmetry was looked for, except any that an order of spins or orbitals brings, so the crystal may be unstable against one.", "Through its 6 F, Pd shares edges with 2 Pd, and corners with 2 Pd (Pd–F–Pd 170°) and 3 Ru. Through its 6 F, Ru shares corners with 6 Pd.", "The PdF₂ in the mixture lies 2 meV per atom below its usual form, which is in space group P4_2/mnm (COD 2310524).", "Without a U, the gap in r²SCAN of a compound with moments on an open d shell can be several times too narrow."]}, "run_times": {"relaxation_and_ground_state": ["The learned potential PET-MAD, first guess at the structure, which DFT may not use (11 atoms): 16 s on 4 vCPUs (AMD EPYC).", "r²SCAN single point, 11 runs (11 atoms): from 10 s (192 k-points, light settings) to 22 s (147 k-points, spin-polarised, light settings) on 4 vCPUs (AMD EPYC), summing to 2.7 min.", "r²SCAN single point, 53 runs (spin-polarised): from 7 s (11 atoms, 216 k-points, light settings) to 27 s (22 atoms, 320 k-points) on 16 vCPUs (AMD EPYC), summing to 10 min.", "r²SCAN relaxation, 12 runs (spin-polarised): from 6 s (11 atoms, 64 k-points, 2 steps) to 60 s (22 atoms, 144 k-points, 13 steps) on 16 vCPUs (AMD EPYC), summing to 5.3 min.", "r²SCAN single point with band energies, 2 runs (22 atoms, 144 k-points, spin-polarised): 23 s (bands at 21 k-points) and 47 s (bands at 134 k-points) on 16 vCPUs (AMD EPYC).", "Together these used 4.6 vCPU-hours."]}}